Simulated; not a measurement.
{"formula": "SiO2", "space_group": "C2/c", "property": "point defect", "of": {"defect": "F on O's site", "site": ["O", "8f", 0.1059, 0.1607, 0.9315]}, "method": {"name": "r²SCAN supercell at one k-point, searched from several starting structures in PBEsol, corrected for its size, and set against HSE06's band edges", "program": "VASP 6.6.1, with our DFT code for the band edges and the permittivity, and pydefect 0.10.1 for the correction", "known_error": "Twenty donors' levels were 0.15 eV from measured ones on average, but the seven deeper than 0.1 eV were 0.4 off and the worst 1.4; formation energies were 0.5 eV off for Schottky and Frenkel pairs, nearly all in halides, and a like calculation of neutral oxygen vacancies was 0.8 eV off."}, "notes": ["The remaining notes are on the crystal's structure and ground state.", "The gap in r²SCAN is typically 20 to 30% too narrow, by our tests."], "caution": "Some of these results are doubtful; see the notes after them.", "structure": {"cell": {"a": 13.786, "b": 4.867, "c": 8.708, "beta": 128.84}, "sites": [["Si", "4e", 0, 0.0317, 0.25], ["Si", "8f", 0.1666, 0.2518, 0.1533], ["O", "8f", 0.0638, 0.2249, 0.1853], ["O", "8f", 0.1059, 0.1607, 0.9315], ["O", "8f", 0.2121, 0.4331, 0.6867]], "relaxed_in": "r²SCAN", "starting_structure": "a measured one from the Crystallography Open Database"}, "values": {"host_band_gap_eV": 7.77, "stable_charges": [1, -1], "further_charges_may_be_stable": true, "transition_levels": [{"charges": "+1/-1", "above_valence_band_eV": 5.23, "below_conduction_band_eV": 2.54}], "formation_energy_with_fermi_level_at_valence_band_top_eV": {"+1": -2.85, "0": 2.44, "-1": 7.62}, "formation_energy_with_fermi_level_in_mid_gap_eV": 1.04, "growth_for_these_energies": {"favours_the_defect": "most", "chemical_potentials_from_elements_at_0_K_eV": {"F": -4.26, "O": -4.53}, "in_equilibrium_with": ["elemental Si", "solid SiOF₂ from our own calculations"]}, "capture_of_a_carrier": {"charge_before": -1, "captures": "hole", "zero_phonon_line_eV": 5.18, "relaxation_energy_eV": 3.01, "mean_phonon_energy_meV": 54, "huang_rhys_factor": null, "classical_barrier_to_nonradiative_capture_eV": 0.39, "emission_peak_if_radiative_eV": 2.17, "emission_width_at_300_K_eV": 1.08}}, "ground_state": {"method": "r²SCAN", "program": "our DFT code", "energy_above_hull_meV_per_atom": 0, "magnetic_order": "none"}, "notes_on_the_results": {"notes": ["Charges from +1 to −1 were calculated, in a supercell of 72 atoms whose images lie 9.7 Å apart. There, at one mean-value k-point, away from Γ, VASP relaxed 13 defect structures with PBEsol, and then, with r²SCAN, the best at each charge that the defect held. A relaxation stops, often at its first step in the second functional, once it is predicted to gain under 4 meV more in the first or 8 meV in the second, and that gain is counted. One that runs out of steps may have up to 50 meV left. The size correction (after Kumagai and Oba) uses a static permittivity of 4.2 to 4.6 by axis. Of three sites it is on the one that is lowest at a charge of +1, by 0.03 and 0.04 eV in PBEsol. Its other charges were started only there, and on another site its levels may differ.", "Aligned by the mean electrostatic potential, HSE06's valence-band top lies 0.88 eV below r²SCAN's, and its conduction-band bottom 0.30 eV above r²SCAN's, whose gap is 6.60 eV with the supercell's settings. Unless it is said below, a deep level stays put while those edges move, so its depth changes by that edge's shift.", "The level (+1/−1) takes more than one electron at once, but there the charge 0 lies 0.05 eV higher, so near that a negative U isn't shown.", "At a charge of +1, it has 2 Si at 1.75 to 1.78 Å, where O had 2 Si at 1.61 Å. At a charge of −1, it has 1 Si at 1.71 Å, where O had 2 Si at 1.61 Å (of which 1 Si is now 2.77 Å away), and lies 1.5 Å off the site.", "At a charge of −1 the defect can capture a hole from the valence-band top, which frees 5.18 eV. The atoms then move, by 11.1 amu^½ Å in mass-weighted distance, and give 3.01 eV to phonons, so the emission peaks at 2.17 eV. Of that relaxation, 0.36 eV is the correction for the cell's size, mostly for the ions' polarisation beyond it. The motion and its forces are only those within the cell. By the forces that set off that motion, the phonons' mean energy is 54 meV, and so the Huang–Rhys factor is 55. That makes the band 0.95 eV wide at half its height in the cold, and 1.08 eV at 300 K. The two states' parabolas cross 0.39 eV up, which is the classical barrier to capture without light. Any error in HSE06's gap passes into these energies. This capture is at the level (0/−1), 5.18 eV above the valence-band top and 2.60 eV below the conduction-band bottom. That isn't among the levels above, since the state at a charge of 0 misses being stable by 0.05 eV where it comes nearest. In that state, with one unpaired electron and 55% of the atoms' spin on one Si, it has 1 Si at 1.58 Å, where O had 2 Si at 1.61 Å (of which 1 Si is now 2.88 Å away), and one Si atom has moved 1.1 Å away from the defect's site. Stiff modes rule the phonons' mean energy, and far softer ones the atoms' motion, so that Huang–Rhys factor can't be trusted. The hole is taken from its band's edge, though by this method it first traps itself in this crystal, by 0.71 eV, which would lower the zero-phonon line by as much. In our tests in GaN, this method's emission peaks were 0.15 to 0.9 eV too low.", "F₂ and O₂ are taken as no richer than at 1000 K and 1 bar, and all else is at 0 K. With the Fermi level less than 2.85 eV above the valence-band top, or less than 0.16 eV below the conduction-band bottom, its energy is below zero, so it would form until it had pushed the Fermi level back.", "Only the nearest neighbours are listed, so longer bonds may be left out. HSE06 often makes so wide a gap too narrow, by a few tenths of an eV or, in the widest, by over 2 eV, so levels may lie further from one edge or both than is given, and one just inside the true gap may be missed. The edges' error also passes into the formation energies of charged states, and of those with a shallow or localised carrier.", "Another form of this crystal is 2 meV per atom lower, so this one may be unstable to a distortion that this supercell can't hold."]}, "run_times": {"this_property": ["Our DFT code, r²SCAN single point (18 atoms, 45 k-points): 8 s on 4 vCPUs (AMD EPYC).", "Our DFT code, HSE06 single point with band energies (18 atoms, 30 k-points, bands at 1 k-point): 49 s on 16 vCPUs (AMD EPYC).", "Our DFT code, r²SCAN single point with band energies (18 atoms, 108 k-points, bands at 4 k-points): 11 s on 4 vCPUs (AMD EPYC).", "Our DFT code, r²SCAN DFPT Γ-point phonons, permittivity and Born charges with their ground state (18 atoms, 45 k-points, further k-points of its own for the field's response): 22 s on 16 vCPUs (AMD EPYC).", "pydefect, finite-size charge corrections, 13 runs: 2 to 4 s each on 4 vCPUs (Intel Xeon), summing to 29 s.", "Its runs, timed or not, include those on the perfect crystal, and any on an element, but not those behind its hull of competing phases."]}}